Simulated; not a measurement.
{"film": "amorphous In–Mg oxide (In:Mg = 5:1)", "defect": "one H in an oxygen vacancy", "series": "Single H atoms in oxygen vacancies in amorphous In–Mg oxide (In:Mg = 5:1), from site to site", "method": "Plane-wave PAW DFT in our DFT code, at the one k-point (¼, ¼, ¼) and at the film's own fixed lattice. r²SCAN found the structures, with the middle of a smooth cutoff at 330 eV in the searches and then at 540 eV. HSE06, DD-PBE0 and HISS are single points at those structures, at 510 eV. DD-PBE0 has 1/ε∞ = 0.254 of exact exchange, by the film's calculated ε∞, and HISS is a double range-separated hybrid. An even number of electrons was relaxed without spin, and then tested for a lower magnetic state in r²SCAN, but in the hybrids only at saddles with a narrow gap. \"HSE06, relaxed\" is no single point, but has each structure converged again in HSE06. At each charge DFT relaxed starting structures about the site, and for a full shell that stayed there a learned potential proposed more. The lowest form at the site was taken, which needn't be the lowest in the cell. Where hops were searched, it then settled, step by step, into any lower minimum that it reaches with its electrons kept, either over less than 0.2 eV or, if that minimum is no hop away, by a way no higher than its lowest hop. Values are for the settled form unless they say otherwise. Only forms with the H on metal were searched, and a hydroxyl beside trapped electrons may lie lower, as one did by 1.1 eV in r²SCAN in a cell of amorphous SnO₂. Further electrons count as the defect's if a metal within 4.2 Å of the H has a good share of them, so their trap may be a new bond beside it. Some starts at −1 moved metals, an O or the H by 1 to 3 Å to make room for one, and how fast such a form arises is unknown. The learned potential followed up only the first round of those starts, and only where that gave a new or lower form. A formation energy has the Fermi level at the conduction edge, counts O from ½O₂ and H from ½H₂ at rest, and has Kumagai and Oba's correction for a charge's images. A level (q/q′) is the Fermi level at which those charges tie. Levels are counted from the same method's conduction edge in the perfect cell, with its atoms at rest, so a negative one is in the gap and a positive one in the band. That edge is at Γ, from a 2×2×2 mesh. Electrons that spread over more than a quarter of the atoms are the band's, and give no value. Atoms' shares and charges, lengths and harmonic wavenumbers are r²SCAN's. A free energy adds the ideal gas and three modes for each atom that comes or goes, and no other change in the film's vibrations or edges. To see whether the glass itself had relaxed, each full shell's form was undone, with any missing O put back in the best of up to 25 holes. A form one hop away wasn't, and may include such a gain. It's the end of one of the lowest few hops, and others may end lower. A metal counts as bonded to O and to H within 2.65 and 2.45 Å for In and 2.65 and 2.45 Å for Mg. A bond to O is broken or made if it passes that by 0.15 Å on both sides. Coordinates are in Å from the O, the vacant site, the H or the middle of two H.", "film's_making": "The film is modelled by 6 cubic and periodic cells of 145 atoms, with no surface and no hydrogen of their own. They're fully oxidised (In at +3, Mg at +2), so no cation dopes them, and they have no carriers. A learned potential cooled each from a melt, at 30 K/ps from 1,900 to 700 K, at no pressure. Its cations began mixed at random, and cells so small can't show whether they would separate. 2 more of this film's cells were dropped for beginning to crystallise. r²SCAN relaxed the cells to zero pressure, though a cube keeps a shear stress, mostly of 1 to 2 GPa, and aged them: it put a vacancy (neutral, and +2) or a proton at each O, or a hydride beside each metal atom, relaxed, undid that and relaxed again, and kept forms that were over 0.04 eV lower with no O–O or metal–metal bond. A wider search can still find lower ones. A sputtered or ALD film isn't made so, and its structure may differ.", "known_errors": "A random sample of defects was repeated, across some tens of amorphous oxides of In or Sn with various other cations. At the same structures, 34 r²SCAN levels differed in VASP by 0.03 eV, and 70 formation energies by 0.05 (root mean squares; 2 and 4% of the gap). From each method's conduction edge, 136 levels lay on average 0.53 eV higher in r²SCAN than in the RPA with G₀W₀'s edge, and 0.38 higher in HSE06 (20 and 14% of G₀W₀'s gap). DD-PBE0's and HISS's differed from the RPA's by 2 and 4% of it (root mean squares), though their gaps are 19 and 23% wider. None of those was a one-electron level, or that of a hydroxyl's own search. The following tests are of the same methods in amorphous In–Ga–Zn oxides, and not in this film. At 34 sites r²SCAN's search was repeated with twice the effort and another seed. Of their 60 forms, 49 kept their energy within 0.05 eV. Seven came out lower, by up to 0.4 eV (about 30% of r²SCAN's gap), and four higher, by up to 0.75. Forms in five compositions were relaxed again in cells eight times as large, in r²SCAN at the lower cutoff and with no new search. Some bare vacancies then gave their electrons to the band, and fell by 0.4 to 1.5 eV (30% of r²SCAN's gap or more), so the small cell can hold forms that a film wouldn't. They were all three neutral ones whose filled level lay within 0.3 eV of the conduction edge, three of 13 from there to 0.7, and seven of nine at +1 within 0.6, but none of 13 deeper forms. With electrons kept at the defect, 39 levels moved by 0.05 eV (root mean square; 4% of that gap), and 81 formation energies by 0.06, but 20 others, in which more than five atoms move over 0.5 Å, by 0.18 (15%). Those tests were made before starts that rearrange the film were added at −1. With about twice the starts, that form's energy then stayed within 0.05 eV at 11 of 16 sites, fell at two, by up to 0.7 eV (about half of r²SCAN's gap), and rose at three, by up to 0.5. In cells eight times as large, 20 forms with two electrons trapped beside one H were relaxed again too. Five of the nine whose filled level lay over r²SCAN's conduction edge or within 0.3 eV of it gave them to the band, but none of 11 deeper ones. With their electrons kept, their levels moved by 0.05 eV (root mean square; 3% of r²SCAN's gap).", "lab_check": "Nothing that this method gives for defects in this film has been checked against measurements. Against six measured amorphous oxides with Sn or Mg, HSE06's gaps were on average 31% too narrow, and HISS's and DD-PBE0's 12 and 15% off (root mean squares). What follows is of the same method in oxides of In, Ga and Zn alone. We found no measured thermodynamic level or formation energy of this defect in an amorphous film, so those and their trends with composition are unchecked. In crystalline ZnO, r²SCAN makes H on an O site a shallow donor, as is observed. Five of hydrogen's harmonic wavenumbers in crystalline ZnO and In₂O₃ were 5.3% from measured ones in r²SCAN (root mean square, with the stretches' anharmonicity taken out), which just misses our bar of 5%. This defect's two were 8% low and 5% high. HSE06's gap of amorphous InGaZnO₄ is 21% under measured ones, and DD-PBE0's and HISS's are 8 to 9% over.", "cell": {"atoms": "In50 Mg10 O85", "side_Å": 12.32, "film's_density_g/cm³": 6.47}, "site": "cell 5, site 135 (In3Mg), an O that was chosen at random, apart from its cell's others", "that_O_in_the_perfect_film": {"its_metals_(and_how_many_O_each_has)": "In at 2.04 Å (5 O), Mg at 2.06 Å (6 O), In at 2.10 Å (5 O), In at 2.25 Å (6 O)", "Bader_charge_e": -1.36, "electron's_potential_energy_over_the_mean_at_O_eV": 0.08, "atoms_within_3.5_Å_xyz": "O 0.00 0.00 0.00; In -1.20 -1.08 1.24; Mg 0.35 -0.27 -2.01; In -0.01 2.10 -0.01; In 2.06 -0.42 0.78; O 0.77 -1.02 2.40; O 0.56 1.79 -2.01; O 2.19 1.67 0.33; O 2.41 -0.53 -1.36; O 0.25 -2.35 -1.69; O -1.66 -0.45 -2.54; O -2.15 2.22 -0.31; O -2.86 -1.43 -0.07; O -2.30 0.45 2.23; In -3.13 0.46 -1.37"}, "cell's_gap_eV": {"r²SCAN": 1.3, "HSE06": 2.19, "DD-PBE0": 2.91, "HISS": 3.08, "HSE06, relaxed": 2.23}, "calculated_static_permittivity_in_the_correction": 14.6, "charges": [{"charge": "+1", "starting_structures": "28", "hydrogen_is": "H on metal", "hydrogen": [{"nearest_O_Å": 2.609, "its_metals": "In at 1.89 Å (4 O), In at 1.99 Å (4 O), Mg at 2.25 Å (5 O)", "Bader_charge_e": -0.53}], "from_the_chosen_site_Å": 0.39, "film's_change": {"furthest_move": "O by 0.53 Å", "move_over_0.5_Å": "1 O", "bonds_broken": "1 In–O", "bonds_made": "2 In–O"}, "atoms_within_3.5_Å_xyz": "H 0.00 0.00 0.00; In -0.86 -1.22 1.16; In 0.25 1.98 0.02; Mg 0.66 -0.41 -2.11; O 1.01 -0.96 2.21; O 0.82 1.60 -1.96; In 2.56 -0.56 0.87; O -1.86 2.05 -0.33; O 2.39 1.49 0.37; O -1.33 -0.61 -2.55; O 2.60 -0.65 -1.25; O 0.54 -2.45 -1.60; O -2.51 -1.60 -0.10; O -1.99 0.27 2.20; In -2.84 0.27 -1.39", "H's_wavenumbers_cm⁻¹": [1461, 840, 734], "formation_energy_eV": {"r²SCAN": 2.86, "HSE06": 2.77, "DD-PBE0": 3.1, "HISS": 3.34, "HSE06, relaxed": 2.79}, "of_which_the_images'_correction_in_r²SCAN_eV": 0.07, "a_lower_form_one_hop_away": {"hop": "from H on metal to a hydroxyl", "barrier_in_r²SCAN_eV": 1.21, "formation_energy_eV": {"r²SCAN": 2.59, "HSE06": 2.38, "DD-PBE0": 2.71, "HISS": 3.11, "HSE06, relaxed": 2.41}}, "to_add_for_a_free_energy_eV": {"for its O, against 0.2 bar of O₂": {"100 °C": -0.4}, "for its H, against 0.05 bar of H₂": {"100 °C": 0.3, "250 °C": 0.43}, "note": "Those two gases can't be in equilibrium together. In H₂, water sets a far lower potential for O, which wasn't calculated."}}, {"charge": "0", "starting_structures": "6, of which 6 gave electrons to the conduction band", "no_form": "r²SCAN found none here, and the hybrids weren't tried."}, {"charge": "−1", "starting_structures": "68, of which 43 gave electrons to the conduction band and 4 went to another place or bonding", "hydrogen_is": "H on metal", "hydrogen": [{"nearest_O_Å": 2.421, "its_metals": "In at 1.92 Å (4 O), In at 1.98 Å (4 O)", "Bader_charge_e": -0.47}], "trapped_electrons": {"of_the_highest_filled_level": "In with 4 O has 27% (and gains 0.92 e), In with 4 O has 5% (and gains 0.25 e)", "closest_of_those_metals": "In–In at 3.09 Å, against 3.62 in the perfect film"}, "from_the_chosen_site_Å": 2.5, "film's_change": {"furthest_move": "In by 0.36 Å"}, "atoms_within_3.5_Å_xyz": "H 0.00 0.00 0.00; In 0.01 0.57 -1.83; In 0.76 -0.85 1.62; O 0.62 2.27 -0.56; O -2.32 -0.99 0.09; O -0.63 0.50 2.45; In -0.41 2.27 1.27; O 1.08 -2.46 0.28; In -0.99 -2.28 -1.17; O 2.26 0.24 -1.72; O 2.59 0.10 1.20; In 2.31 -1.83 -1.29; O -2.07 0.85 -2.36; O -2.50 2.03 0.84; In -2.28 -0.96 2.24; In 3.01 1.61 -0.35", "H's_wavenumbers_cm⁻¹": [1306, 814, 745], "trapped_electrons'_Kohn–Sham_level_eV": {"r²SCAN": 0.22, "HSE06": -0.19, "DD-PBE0": -0.86, "HISS": -0.63, "HSE06, relaxed": -0.3}, "formation_energy_eV": {"r²SCAN": 5.28, "HSE06": 4.93, "DD-PBE0": 4.64, "HISS": 5.03, "HSE06, relaxed": 4.89}, "of_which_the_images'_correction_in_r²SCAN_eV": 0.09, "to_add_for_a_free_energy_eV": {"for its O, against 0.2 bar of O₂": {"100 °C": -0.4}, "for its H, against 0.05 bar of H₂": {"100 °C": 0.29}, "note": "Those two gases can't be in equilibrium together. In H₂, water sets a far lower potential for O, which wasn't calculated."}}], "level_(+1/−1)_from_the_conduction_edge_eV": {"r²SCAN": 1.21, "HSE06": 1.08, "DD-PBE0": 0.77, "HISS": 0.84, "HSE06, relaxed": 1.05}, "that_level_with_the_lower_forms_one_hop_away_eV": {"r²SCAN": 1.34, "HSE06": 1.28, "DD-PBE0": 0.96, "HISS": 0.96, "HSE06, relaxed": 1.24}, "stable_charge_at_the_conduction_edge,_before_any_hop": {"r²SCAN": "+1", "HSE06": "+1", "DD-PBE0": "+1", "HISS": "+1", "HSE06, relaxed": "+1"}, "those_methods_agree_on_it": true, "formation_energy_of_this_site's_vacancy_with_no_H,_before_any_settling_elsewhere,_by_charge_eV": {"+2": {"r²SCAN": 2.47, "HSE06": 2.53, "DD-PBE0": 3.19, "HISS": 3.63, "HSE06, relaxed": 2.58}, "0": {"r²SCAN": 3.47, "HSE06": 3.19, "DD-PBE0": 3.21, "HISS": 3.63, "HSE06, relaxed": 3.19}}, "energy_of_filling_it_from_H₂,_for_each_H,_with_electrons_at_the_conduction_edge_eV": {"from charge 0 to +1": {"r²SCAN": -0.61, "HSE06": -0.42, "DD-PBE0": -0.12, "HISS": -0.29, "HSE06, relaxed": -0.39}, "from charge +2 to +1": {"r²SCAN": 0.39, "HSE06": 0.24, "DD-PBE0": -0.1, "HISS": -0.29, "HSE06, relaxed": 0.21}}, "repeats": [{"method": "r²SCAN in VASP 6.6.1, with its usual PAW potentials (In_d, Mg_pv, O and H), at 600 eV and at the same k-point and structures. Where a filled level lies within 0.5 eV of the conduction edge, the lower of a singlet and a triplet is taken. A charged cell's PBEsol start warns of BRMIX, as it begins from neutral atoms. The gases, the alignment, the gap and the edge are VASP's own, the last two from a run at Γ alone.", "cell's_gap_eV": 1.3, "formation_energy_by_charge_eV": {"+1": 2.92, "−1": 5.31}, "level_(+1/−1)_from_the_conduction_edge_eV": 1.19}], "notes": ["At charge −1, in r²SCAN, HSE06 and relaxed HSE06, the highest filled level lies over the conduction edge or within 0.3 eV of it, so in a larger cell the band may take its electrons."], "note_on_the_runs": "A run of rough relaxations has up to four, with the time of all and the steps of the longest.", "run_times": ["rough r²SCAN relaxations of a search, in our DFT code, 35 runs (145 atoms): 62 to 1,468 s each on 4 vCPUs (AMD EPYC, Intel Xeon).", "relaxations with a learned potential, and not DFT, 2 runs (145 atoms): 7 s each on one shared H100.", "r²SCAN relaxation and single point, in our DFT code, 3 runs (145 atoms): 159 to 233 s each on 8 vCPUs (AMD EPYC, Intel Xeon).", "single points in HSE06, DD-PBE0, HISS, with the search for lower states, in our DFT code, 2 runs (145 atoms): 35 to 58 s each on one H100.", "HSE06 relaxation and single point, in our DFT code, 3 runs (145 atoms): 20 to 25 s each on one H100.", "r²SCAN force constants by finite differences, in our DFT code, 3 runs (145 atoms): 214 to 311 s each on 8 vCPUs (Intel Xeon).", "single points in HSE06, DD-PBE0, HISS, with the search for lower states, in our DFT code (145 atoms): 600 s on 16 vCPUs (AMD EPYC).", "the molecule O₂ in each method, in our DFT code (2 atoms): 59 s on one H200.", "the molecule H₂ in each method, in our DFT code (2 atoms): 42 s on one H200.", "single points in r²SCAN, HSE06, DD-PBE0, HISS, with the search for lower states, in our DFT code (145 atoms): 109 s on one H100.", "single points in HSE06, with the search for lower states, in our DFT code (145 atoms): 37 s on one H100."]}